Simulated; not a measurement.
{"formula": "YCo6Si4", "space_group": "P-6m2", "property": "plasma frequency and Fermi velocity", "method": {"name": "r²SCAN", "program": "The DFT code and BoltzTraP2 26.3.1", "known_error": "In our tests on 28 metals, its plasma frequencies missed the measured ones by 13% in the median and were mostly too high, most of all in the magnets Fe and FeSn, at 1.7 and 2.6 times the measured."}, "notes": ["BoltzTraP2 interpolated the bands from 924 irreducible k-points. The sums over the Fermi surface are at 300 K, without spin–orbit coupling, averaged over magnetic domains. The plasma frequency is Drude's, unscreened. All electrons are taken to have one mean free path λ, which isn't calculated. Correlations that make electrons heavier are left out.", "These are the figures of the magnetic order that is given, and can change much with that order.", "The remaining notes are on the crystal's structure and ground state.", "r²SCAN puts the magnetic metals Cr, Fe and Co too low in energy beside many of their compounds, so one that has been made can seem unstable, most of all where that element is among its competing phases.", "r²SCAN can give a metal moments that are too large, or that the real one lacks, and can choose the wrong order."], "structure": {"cell": {"a": 6.534, "c": 3.596}, "sites": [["Y", "1a", 0, 0, 0], ["Co", "3j", 0.5336, 0.4664, 0], ["Co", "3k", 0.2058, 0.7942, 0.5], ["Si", "1c", "1/3", "2/3", 0], ["Si", "3k", 0.8, 0.2, 0.5]], "relaxed_in": "r²SCAN", "starting_structure": "a calculated one from the Alexandria database"}, "values": {"plasma_frequency_eV": 2.36, "rms_fermi_velocity_1e5_m_per_s": 2.29, "resistivity_times_mean_free_path_1e-16_ohm_m2": 22.8, "lowest_plasma_frequency_eV": 2.05, "highest_plasma_frequency_eV": 2.89, "resistivity_times_mean_free_path_along_best_axis_1e-16_ohm_m2": 17.1, "resistivity_times_mean_free_path_along_worst_axis_1e-16_ohm_m2": 27.3}, "ground_state": {"method": "r²SCAN", "program": "dft", "energy_above_hull_meV_per_atom": 10, "magnetic_order": "antiferromagnetic"}, "notes_on_the_results": {"notes": ["The plasma frequency is 2.05 eV in the ab plane and 2.89 along c, with a root mean square of 2.36. On their own k-mesh, these sums have 0.49 states per eV and atom at the Fermi level.", "The resistivity times λ is 27.3 × 10⁻¹⁶ Ω m² in the ab plane and 17.1 along c, with a harmonic mean of 22.8."]}, "run_times": {"this_property": ["r²SCAN single point with band energies, 10 runs (22 atoms, 448 k-points, spin-polarised): from 1.8 min (bands at 60 k-points) to 3.8 min (bands at 320 k-points) on 16 vCPUs (AMD EPYC), summing to 28 min.", "BoltzTraP2, band interpolation and Boltzmann transport, 4 runs (22 atoms): from 6 s (22 bands, 364 irreducible k-points) to 11 s (22 bands, 924 irreducible k-points) on 4 vCPUs (AMD EPYC), summing to 31 s.", "Together these used 7.6 vCPU-hours."]}}